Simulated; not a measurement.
{"formula": "BaGe2O5", "space_group": "Cmce", "property": "lattice thermal conductivity", "of": {"temperature_K": 300}, "method": {"name": "the phonons' Boltzmann equation with three-phonon, four-phonon and isotope scattering, and wave-like tunnelling between branches, on forces from r²SCAN", "program": "The DFT code, phono3py 4.13 and FourPhonon 1.3, with our own scripts for the force constants", "known_error": "In our test of r²SCAN near 300 K on 44 crystals that are bonded in three dimensions, it lay typically 13% above single crystals' measured values and 50% above polycrystals', and one in ten was off by a factor of 2."}, "notes": ["The conductivity is a mean over directions, for the perfect lattice as it is at 0 K, whether or not that survives to this temperature.", "The force constants were fitted to the forces in 46 randomly displaced supercells, with Born charges found by perturbation theory with r²SCAN.", "The strongest bonds set the cubic forces' share, which says little of a loosely held atom.", "The carriers' medians are weighted by the heat that each mode carries, and that of the free path needn't be the product of the other two. These medians follow whichever modes still carry the heat, so more scattering can raise them.", "The carriers' speed along a direction is only its part that way, and the figures that name no direction are of the mean.", "Branches are counted from the lowest at each wavevector.", "The phonons' mesh has 210 wavevectors, and a listed mode's share of the heat is that of all its equivalent wavevectors together. The modes nearest Γ also stand for the longer waves that the mesh misses, so their shares, and those of the lowest frequencies, depend on the mesh.", "Tunnelling between branches is in the conductivity, and is left out of the shares of the heat and of the medians.", "The grains' walls are taken to scatter every phonon. The values by axis within one grain have the bulk crystal's tunnelling.", "An element's sites are numbered in the order in which the structure lists them.", "Wavevectors q are in the reciprocal axes of the conventional cell.", "The remaining notes are on the crystal's structure and ground state.", "The measured crystal that matches it was made under high pressure, and may be only metastable at normal pressure.", "The gap in r²SCAN is typically 20 to 30% too narrow, by our tests."], "values": {"conductivity_W_per_m_K": 4.7, "conductivity_by_axis_W_per_m_K": {"a": 6.6, "b": 5.2, "c": 2.4}, "isotopically_pure_conductivity_W_per_m_K": 4.8, "conductivity_in_100_nm_grains_W_per_m_K": 3.2, "conductivity_by_axis_within_one_100_nm_grain_W_per_m_K": {"a": 4.8, "b": 3.4, "c": 1.6}, "frequency_below_which_heat_is_carried_in_100_nm_grains_cm-1": {"50%": 77, "90%": 312}, "percent_of_heat_by_the_lowest_three_branches_in_100_nm_grains": 35, "lattice_thermal_diffusivity_mm2_per_s": 1.9, "isochoric_heat_capacity_MJ_per_m3_K": 2.52, "heat_carriers": {"median_free_path_nm": 37, "median_speed_km_per_s": 2.8, "median_lifetime_ps": 11, "percent_of_heat_capacity_that_carries_half_the_heat": 0.64}, "heat_carriers_along_the_best_direction": {"median_speed_km_per_s": 2.2, "median_lifetime_ps": 8.2, "percent_of_heat_capacity_that_carries_half_the_heat": 0.58}, "heat_carriers_along_the_worst_direction": {"median_speed_km_per_s": 2.1, "median_lifetime_ps": 18, "percent_of_heat_capacity_that_carries_half_the_heat": 0.16}, "frequency_below_which_heat_is_carried_cm-1": {"50%": 59, "90%": 246}, "percent_of_heat_by_frequency_cm-1": {"0 to 50": 39, "50 to 100": 33, "100 to 150": 10, "150 to 200": 5, "200 to 250": 4, "250 to 300": 2, "300 to 350": 2, "350 to 400": 1, "over 400": 4}, "percent_of_heat_by_branch": {"1": 21, "2": 16, "3": 10, "4": 8, "5": 11, "6": 2, "7 to 96": 31}, "modes_that_carry_the_most_heat": [{"branch": 3, "at": "q = (0, 1/5, 0)", "equivalent_wavevectors": 2, "frequency_cm-1": 44, "speed_km_per_s": 6.3, "lifetime_ps": 37, "percent_of_heat": 5.0}, {"branch": 4, "at": "q = (1/7, 0, 0)", "equivalent_wavevectors": 2, "frequency_cm-1": 60, "speed_km_per_s": 6.3, "lifetime_ps": 21, "percent_of_heat": 4.0}, {"branch": 5, "at": "q = (1/7, 0, 1/3)", "equivalent_wavevectors": 4, "frequency_cm-1": 65, "speed_km_per_s": 5.6, "lifetime_ps": 13, "percent_of_heat": 3.2}, {"branch": 1, "at": "q = (0, 1/5, 0)", "equivalent_wavevectors": 2, "frequency_cm-1": 17, "speed_km_per_s": 2.7, "lifetime_ps": 130, "percent_of_heat": 3.2}, {"branch": 2, "at": "q = (1/7, 1/5, 1/3)", "equivalent_wavevectors": 8, "frequency_cm-1": 47, "speed_km_per_s": 3.5, "lifetime_ps": 18, "percent_of_heat": 2.9}, {"branch": 1, "at": "q = (0, 0, 1/3)", "equivalent_wavevectors": 2, "frequency_cm-1": 19, "speed_km_per_s": 2.4, "lifetime_ps": 89, "percent_of_heat": 2.4}, {"branch": 2, "at": "q = (1/7, 1/5, 0)", "equivalent_wavevectors": 4, "frequency_cm-1": 42, "speed_km_per_s": 3.7, "lifetime_ps": 22, "percent_of_heat": 2.3}, {"branch": 1, "at": "q = (1/7, 1/5, 0)", "equivalent_wavevectors": 4, "frequency_cm-1": 29, "speed_km_per_s": 2.8, "lifetime_ps": 36, "percent_of_heat": 2.2}], "heat_capacity_weighted_anharmonic_linewidth_percent_of_frequency": 1.7, "cubic_forces_at_classical_thermal_displacements_percent_of_harmonic": 14, "four_phonon_percent_of_heat_carrying_phonons_scattering": 5, "tunnelling_percent_of_conductivity": 7}, "structure": {"cell": {"a": 5.546, "b": 9.874, "c": 14.359}, "sites": [["Ba", "8f", 0, 0.1629, 0.0806], ["Ge", "8f", 0, -0.0041, 0.359], ["Ge", "8f", 0, 0.1721, 0.8176], ["O", "8e", 0.25, 0.2536, 0.25], ["O", "8f", 0, -0.0055, 0.2386], ["O", "8f", 0, 0.1676, 0.3989], ["O", "16g", 0.2437, 0.0903, 0.9063]], "relaxed_in": "r²SCAN", "starting_structure": "a measured one from the Crystallography Open Database"}, "ground_state": {"method": "r²SCAN", "program": "dft", "energy_above_hull_meV_per_atom": 29, "magnetic_order": "none"}, "notes_on_the_results": {"notes": ["The conductivity would be 5% higher without four-phonon scattering, and 1% lower in the relaxation-time approximation.", "Our own correction for the longest sound waves, which phono3py's mesh samples poorly, gives 16% of the conductivity.", "Tunnelling isn't calculated again for the mean values without four-phonon scattering, with one isotope of each element and in grains, but is held at 0.32 W/(m K).", "By the fitted force constants, the lowest optical mode at Γ is 46 cm⁻¹, moving the atoms mostly along b, with 46% of its kinetic energy on Ge (25% on Ge2 and 21% on Ge1), 31% on Ba and 23% on O; and the lowest mode of the waves that double the cell, at q = (0, 0, 1/2), is 28 cm⁻¹, moving the atoms mostly along b, with 41% of its kinetic energy on Ge (21% on Ge2 and 20% on Ge1), 37% on Ba and 22% on O. Under 40 cm⁻¹ the fit can be off by tens of cm⁻¹, and can hide a weak instability.", "A separate calculation of its harmonic spectrum, by frozen waves, found no imaginary mode at its own wavevectors."]}, "run_times": {"this_property": ["Drawing of randomly displaced supercells: 2 s on 4 vCPUs (AMD EPYC).", "r²SCAN single point, 50 runs: from 9 s (96 atoms, 3 k-points) to 57 s (160 atoms, 6 k-points) on 16 vCPUs (AMD EPYC), summing to 18 min.", "r²SCAN DFPT permittivity and Born charges with their ground state (32 atoms, 50 k-points, further k-points of its own for the field's response): 62 s on 16 vCPUs (AMD EPYC).", "phono3py and FourPhonon, phonon Boltzmann transport with three-phonon scattering and randomly sampled four-phonon processes, after a fit of force constants to given forces (32 atoms, 210 three-phonon q-points): 7.1 min on 16 vCPUs (Intel Xeon).", "Together these used 7.0 vCPU-hours."]}}